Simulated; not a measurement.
{"formula": "Na2SrMnBr8", "space_group": "P2/m", "property": "Bader charges", "method": {"name": "r²SCAN+U+rVV10 (U = 1.7 eV on Mn), with Bader's analysis of the density", "program": "our DFT code", "known_error": "In our tests on over 100 crystals, our DFT code's and VASP's mean charges of an element differed by 0.01 e in the median, and by about 0.3 e at most, in perchlorates, where our DFT code's match a calculation with all the electrons."}, "notes": ["Sites are numbered by element in the order of the structure's list, and are given only where an element's atoms differ by 0.05 e or more.", "A Bader charge is not an oxidation state: in a salt it's usually smaller, and in an alloy it also counts how the atoms share the space.", "Our own script averages the atoms' charges, and gives any maximum of the density on a bond between two like atoms of a non-metal or metalloid to those atoms.", "The remaining notes are on the crystal's structure and ground state.", "In our tests on five chlorides and bromides, the gap in r²SCAN with a U was up to 1.5 eV too narrow.", "r²SCAN+U+rVV10 can choose the wrong magnetic order, or give one to a crystal that really has none."], "caution": "The crystal's structure or ground state is in some doubt; see the notes after the results.", "values": {"mean_charges_e": {"Na": 0.87, "Sr": 1.6, "Mn": 1.44, "Br": -0.6}, "charges_of_unlike_sites_e": {"Br1": -0.76, "Br2": -0.53, "Br3": -0.55}, "mean_basin_volumes_Å3": {"Na": 9.4, "Sr": 20.0, "Mn": 10.0, "Br": 38.0}}, "structure": {"cell": {"a": 6.164, "b": 8.56, "c": 7.05, "beta": 108.24}, "sites": [["Na", "2i", 0, 0.2505, 0], ["Sr", "1c", 0, 0, 0.5], ["Mn", "1f", 0, 0.5, 0.5], ["Br", "2m", 0.2847, 0, 0.2182], ["Br", "2n", 0.2322, 0.5, 0.2736], ["Br", "4o", 0.2551, 0.293, 0.7122]], "relaxed_in": "r²SCAN+U+rVV10 (U = 1.7 eV on Mn)", "starting_structure": "a calculated one from the Alexandria database"}, "ground_state": {"method": "r²SCAN+U+rVV10", "program": "our DFT code", "energy_above_hull_meV_per_atom": 109, "magnetic_order": "ferromagnetic", "kind_of_order_is_decided_in_this_method": false}, "notes_on_the_results": {"notes": ["The remaining notes are on the crystal's structure and ground state.", "The magnetic order is undecided, since the lowest states are too close to rank with confidence.", "The gap depends on the order: in r²SCAN+U+rVV10 and on the same k-points, another state, with opposed spins and no net moment, has a gap that is 0.12 eV wider."]}, "run_times": {"this_property": ["Our DFT code, r²SCAN+U+rVV10 single point with Bader charges (12 atoms, 192 k-points, spin-polarised): 66 s on 16 vCPUs (Intel Xeon)."]}}